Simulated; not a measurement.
{"formula": "Rb2PtF4", "space_group": "P4/mmm", "property": "Bader charges", "method": {"name": "r²SCAN, with Bader's analysis of the density", "program": "our DFT code", "known_error": "In our tests on over 100 crystals, our DFT code's and VASP's mean charges of an element differed by 0.01 e in the median, and by about 0.3 e at most, in perchlorates, where our DFT code's match a calculation with all the electrons."}, "notes": ["A Bader charge is not an oxidation state: in a salt it's usually smaller, and in an alloy it also counts how the atoms share the space.", "Our own script averages the atoms' charges, and gives any maximum of the density on a bond between two like atoms of a non-metal or metalloid to those atoms.", "The values leave out spin–orbit coupling.", "The remaining notes are on the crystal's structure and ground state.", "In our tests on compounds of Rh, Ir, Pd, Pt or Au with oxygen or a halogen, the gap in r²SCAN was typically 30 to 50% narrower than HSE06's, which may itself be too wide.", "With spin–orbit coupling a gap in r²SCAN is usually too narrow, so it needn't be nearer the real one than the gap without."], "structure": {"cell": {"a": 6.255, "c": 3.741}, "sites": [["Rb", "2e", 0, 0.5, 0.5], ["Pt", "1a", 0, 0, 0], ["F", "4j", 0.2245, 0.2245, 0]], "relaxed_in": "r²SCAN", "starting_structure": "a calculated one from the Alexandria database"}, "values": {"mean_charges_e": {"Rb": 0.91, "Pt": 1.0, "F": -0.7}, "mean_basin_volumes_Å3": {"Rb": 24.7, "Pt": 20.9, "F": 15.5}}, "ground_state": {"method": "r²SCAN", "program": "our DFT code", "energy_above_hull_meV_per_atom": 44, "magnetic_order": "none"}, "notes_on_the_results": {"notes": ["The basins leave out 10% of the cell, where the density is under 0.001 electrons per bohr³."]}, "run_times": {"this_property": ["Our DFT code, r²SCAN single point with Bader charges (7 atoms, 250 k-points): 9 s on 4 vCPUs (Intel Xeon)."]}}